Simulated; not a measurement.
{"formula": "TiNb3O6", "space_group": "R-3", "property": "spin–orbit splittings at the band edges", "method": {"name": "r²SCAN with spin–orbit coupling", "program": "dft", "known_error": "In our tests on 11 semiconductors with no atom heavier than tellurium, r²SCAN's split-off energies were typically 5% under the measured ones (in Carrier and Wei, arXiv:cond-mat/0403409), while its gaps are usually too narrow, and its spin splittings have had only one test against measurement (Sakano et al., arXiv:1205.3005)."}, "notes": ["The bands, and so the gap, were made self-consistent with spin–orbit coupling, with no atom moved.", "The crystal has an inversion, which with time reversal keeps every level twofold, so no band's spins are split.", "Coordinates of k are in the reciprocal axes of the conventional cell.", "The remaining notes are on the crystal's structure and ground state.", "In our tests on oxides, the gap in r²SCAN with a U missed measured ones by 0.5 eV on average, and was about as often too wide as too narrow."], "structure": {"cell": {"a": 7.933, "c": 14.421}, "sites": [["Ti", "6c", 0, 0, 0.2266], ["Nb", "18f", 0.0215, 0.2169, 0.4223], ["O", "18f", 0.0271, 0.2063, 0.6732], ["O", "18f", 0.0768, 0.2377, 0.1666]], "relaxed_in": "r²SCAN+U (U = 1.4 eV on Ti)", "starting_structure": "a calculated one from the Materials Project"}, "values": {"r²SCAN_gap_without_the_coupling_eV": 0.72, "r²SCAN_gap_with_the_coupling_eV": 0.72, "valence_top_at": "near k = (0, 0, 0.31)", "conduction_bottom_at": "zone-boundary point k = (0, 0.5, 1)", "valence_spin_splitting_meV": 0, "valence_spin_splitting_coefficient_α_eV_Å": 0, "conduction_spin_splitting_meV": 0, "conduction_spin_splitting_coefficient_α_eV_Å": 0}, "ground_state": {"method": "r²SCAN+U", "program": "dft", "energy_above_hull_meV_per_atom": 0, "magnetic_order": "none"}, "notes_on_the_results": {"notes": ["Without the coupling, neither edge is a threefold level that lies clear of the other bands, so no split-off energy is given."]}, "run_times": {"this_property": ["r²SCAN single point (20 atoms, 50 k-points): 9 s on 4 vCPUs (AMD EPYC).", "r²SCAN single point (20 atoms, 162 k-points): 4 s on 16 vCPUs (AMD EPYC).", "r²SCAN single point with band energies, 2 runs (20 atoms, 80 k-points): 5 s (bands at 34 k-points) and 16 s (bands at 104 k-points) on 16 vCPUs.", "r²SCAN+SOC single point with band energies (20 atoms, 4×4×4 k-mesh, with a search for the band edges): 4.0 min on 16 vCPUs (AMD EPYC).", "Together these used 72 vCPU-minutes."]}}